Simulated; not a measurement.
{"material": "amorphous In₇₇Sn₂₃ oxide", "nominal_atomic_percent": {"In": 29.45, "O": 61.76, "Sn": 8.8}, "how_its_cells_were_made": "The learned potential PET-MAD-S 1.6 cooled 6 melts of about 102 atoms (starting temperature 3500 to 3700 K) at 78 to 240 K/ps, with its pressure corrected to DFT's, to 45% of their starting temperature, and then to 300 K in a few ps. VASP, in r²SCAN+rVV10 without spin, then relaxed each glass's atoms and volume at 0 K. Springs kept the hot anions from pairing. So fast a quench leaves more disorder than a real glass has, and the composition may really crystallise or unmix.", "cell": "Number 1 of 6. One cell's values scatter about the glass's.", "atoms_in_the_cell": {"In": 30, "O": 63, "Sn": 9}, "structure": {"method": "A learned potential's quench, last relaxed in r²SCAN+rVV10 by our DFT code.", "cubic_cell_side_angstrom": 11.03, "positions_angstrom": {"In": [[5.19, 3.54, 2.98], [2.27, 9.1, 2.55], [4.13, 8.49, 10.04], [2.56, 1.56, 2.63], [5.65, 2.27, 11.02], [2.23, 6.51, 8.05], [7.67, 9.95, 4.04], [7.49, 6.57, 5.13], [2.13, 10.53, 10.74], [5.98, 9.29, 7.19], [3.29, 3.81, 5.93], [4.43, 0.47, 5.08], [5.15, 7.12, 2.71], [5.24, 10.71, 2.12], [0.36, 1.12, 5.71], [8.89, 0.17, 7.07], [11.01, 3.51, 7.89], [2.2, 3.32, 10.34], [10.53, 1.11, 9.92], [7.95, 4.73, 2.4], [3.65, 7.82, 5.71], [8.14, 4.44, 9.88], [5.73, 6.0, 7.68], [9.73, 7.88, 2.39], [7.23, 7.26, 10.91], [9.83, 8.83, 9.96], [2.03, 5.81, 2.78], [4.65, 5.32, 0.13], [1.2, 9.71, 7.77], [10.84, 8.21, 5.34]], "O": [[2.3, 7.34, 1.34], [1.99, 8.02, 9.66], [1.72, 4.5, 4.42], [3.8, 9.75, 0.71], [4.22, 7.28, 8.35], [6.13, 8.93, 2.88], [5.54, 4.08, 6.91], [2.81, 5.29, 10.2], [4.28, 9.77, 6.17], [7.64, 9.87, 6.16], [6.25, 5.61, 3.64], [3.34, 5.78, 6.44], [11.01, 3.21, 10.09], [5.21, 7.29, 0.55], [6.29, 0.33, 8.26], [10.52, 3.14, 5.73], [1.77, 1.35, 9.79], [3.83, 2.55, 4.32], [6.29, 5.57, 9.72], [10.03, 3.65, 3.08], [7.2, 2.97, 3.33], [10.26, 8.28, 8.02], [10.68, 10.19, 6.27], [5.71, 7.44, 5.97], [10.71, 6.18, 6.23], [0.83, 1.3, 3.72], [9.03, 9.95, 2.4], [7.07, 2.67, 9.45], [3.96, 5.15, 2.2], [4.47, 1.83, 1.72], [8.08, 9.13, 11.02], [0.57, 5.22, 1.15], [7.76, 6.61, 7.21], [6.08, 4.05, 1.01], [1.7, 2.89, 1.3], [0.36, 10.22, 9.67], [6.17, 0.41, 3.93], [3.23, 10.33, 8.9], [6.38, 0.4, 0.45], [0.08, 6.61, 3.57], [6.14, 8.85, 9.25], [9.34, 0.83, 4.42], [2.09, 3.18, 7.62], [8.85, 3.93, 0.68], [2.05, 0.43, 6.7], [9.18, 4.39, 8.08], [3.42, 10.74, 3.38], [4.15, 2.51, 9.55], [10.78, 8.0, 0.56], [8.83, 8.02, 4.42], [10.2, 1.35, 1.04], [8.92, 6.56, 9.87], [3.3, 7.57, 3.7], [8.89, 10.91, 9.2], [1.72, 8.1, 6.54], [8.67, 4.84, 4.75], [0.49, 5.79, 8.95], [7.77, 1.98, 6.42], [8.11, 6.68, 1.73], [1.33, 10.8, 1.58], [10.49, 1.45, 7.77], [0.37, 9.29, 3.54], [4.48, 1.7, 6.82]], "Sn": [[1.09, 6.65, 10.89], [6.23, 2.35, 7.66], [10.77, 4.89, 4.63], [3.08, 1.27, 8.21], [10.59, 0.11, 2.68], [9.62, 6.38, 7.95], [8.61, 2.71, 4.71], [7.09, 10.51, 9.93], [10.72, 3.37, 1.18]]}}, "density": {"method": "The volume that VASP's r²SCAN+rVV10 gave after the learned potential's quench.", "known_error": "It was 4% from the measured density (root mean square) in 45 oxide glasses and dense films.", "g_per_cm3": 6.83}, "thermal_conductivity": {"method": "Calculated by the harmonic theory of Allen and Feldman, in r²SCAN+rVV10 without spin, by our plane-wave PAW DFT code. That relaxed the cell's atoms again at its volume, to 0.003 eV/Å, and found its force constants by perturbation theory, at 500 eV and Γ. They were interpolated to 4×4×4 wavevectors, with the long-ranged forces of the Born charges. A mode's diffusivity sums its couplings to the others by the heat flux, and we gave that sum's delta function a Gaussian's standard deviation of 0.99 meV, which is four spacings of the lower half of the modes. The modes have Bose–Einstein statistics, and the structure is frozen at every temperature. Anharmonicity, the long free paths of sound waves, any electrons' heat and a film's interfaces are left out.", "known_error": "It usually reads low, and it failed its check on films. For about 55 bulk oxide glasses at room temperature, it gave a median 0.8 of the measured value, and 0.65 to 1.1 for eight in ten. About a quarter of those were measured as diffusivities, which we multiplied by our own heat capacities. For 19 oxide and nitride films the median was 0.8 too, but that range was 0.5 to 1.6, and it predicted the changes between one laboratory's films no better than assuming none. In–Zn and In–Ga–Zn oxides read 0.45 to 0.75, and no oxide of Hf or Zr could be checked. Other temperatures are nearly unchecked, and the cold values can be much lower still, as Si₃N₄'s was at 100 K.", "at_300_k_w_per_m_k": 0.763, "along_x_y_and_z_at_300_k_w_per_m_k": [0.742, 0.767, 0.782], "by_temperature_w_per_m_k": {"100 K": 0.423, "150 K": 0.559, "200 K": 0.653, "250 K": 0.718, "300 K": 0.763, "400 K": 0.818, "500 K": 0.847, "600 K": 0.865}}, "dielectric_response": {"method": "Perturbation theory in r²SCAN+rVV10 by our DFT code, on a shifted 2×2×2 mesh, with the ions' part from the harmonic modes at Γ. One soft mode can dominate that part in a cell.", "known_error": "These weren't themselves checked against measurements. In 356 oxide cells both constants were a median 2% above those of a method in VASP, whose static constant erred by about 25% against measured oxides. That one was 1.6 to 1.8 times too high for five of nine films with much La or Zr, and only 0.4 to 0.6 of the four highest measured constants, those of Nb₂O₅, SrTa₂O₆, LaLuO₃ and a bismuth borate.", "electronic_dielectric_constant": 4.48, "static_dielectric_constant": 16.0, "mean_born_charges_e": {"In": 3.29, "O": -2.15, "Sn": 4.05}}, "notes_on_the_results": {"remarks": ["2 of the 6 melts showed Bragg peaks at first, and ended amorphous only when cooled again, faster."]}, "run_times": ["r²SCAN+rVV10 relaxation, perturbation theory with a field and Allen–Feldman sums in our DFT code (102 atoms): 729 s on 16 vCPUs (AMD EPYC)."]}